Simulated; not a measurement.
{"formula": "Ti5Si", "space_group": "R32", "property": "dilute substitutional solute", "of": {"solute": "B", "on_the_site_of": "Si"}, "method": {"name": "r²SCAN supercell, relaxed in a fixed cell and corrected for its strain", "program": "dft", "known_error": "In pure non-magnetic metals, plain r²SCAN missed 22 measured heats of solution by 0.13 eV on average and up to 0.5, 32 changes of volume by 0.6 Å³ and up to 3.8, with transition metals' the worst, and 18 bindings with a vacancy by 0.07 eV and up to 0.2, and all three heats at saturation were 0.3 to 0.7 eV too high; no compound was checked."}, "notes": ["One atom of B took the place of one of Si in a supercell of 48 atoms that repeats every 10.1 Å, and the atoms were relaxed in the fixed cell."], "values": {"replaces": "Si", "heat_of_solution_from_its_element_eV": 0.0, "chemical_potential_of_the_replaced_atom_for_that_heat_from_its_element_eV": -2.14, "heat_of_solution_at_saturation_eV": 1.96, "change_of_volume_Å3_per_solute_atom": -7.4}, "structure": {"cell": {"a": 5.033, "c": 13.266}, "sites": [["Ti", "6c", 0, 0, 0.1511], ["Ti", "9d", 0.6038, 0, 0], ["Si", "3b", 0, 0, 0.5]], "relaxed_in": "r²SCAN", "starting_structure": "a calculated one from the Materials Project"}, "ground_state": {"method": "r²SCAN", "program": "dft", "energy_above_hull_meV_per_atom": 53, "magnetic_order": "none"}, "notes_on_the_results": {"notes": ["Its heat of solution on Si is 0.00 eV, counted from α-rhombohedral B (space group R-3m). By these energies the host lies above a mixture of other phases, and so can't grow in equilibrium. The conditions that those would set stand in for its growth, with a chemical potential, counted from the element at 0 K, of −2.14 eV for Si. At saturation the heat on Si is 1.96 eV, with chemical potentials, counted from the elements at 0 K, of −1.97 eV for B and −2.14 eV for Si, in equilibrium with solid Ti₂Si (structure by analogy) and solid Ti₆Si₂B from the Materials Project. That heat depends on how stable solid Ti₂Si really is, for which only a predicted structure was used. The higher the heat at saturation, the less dissolves there. The other elements' sites weren't calculated, and may be cheaper. The host lies 53 meV per atom above its competing phases of other formulas, and is taken as level with them for the chemical potentials, which is a convention: setting them by the host and some of those phases could move a heat by many times that much.", "Relaxing moves the nearest atoms: 12 Ti by 0.05 Å inwards on average. The B stays on the site, and as nearest neighbours has 12 Ti at 2.61 to 2.90 Å. By the cell's stress and the host's bulk modulus, each atom of B would shrink the crystal by 7.4 Å³, or 46% of a mean atom's volume. For the fixed cell's strain, 0.02 eV has been taken off its energy there. This state has no moments, and no run started with one on the solute.", "No site between the atoms was calculated, and B usually prefers one in a metal. The cell was relaxed again after the B had been pushed 0.3 Å off its place, so that no symmetry could hold it. That gained no more than 0.02 eV. A lower form may still have been missed. Zero-point motion and the entropy of vibrations are left out."]}, "run_times": {"this_property": ["Choice of a supercell: 3 s on 16 vCPUs (AMD EPYC).", "r²SCAN single point, 3 runs (6 atoms, 12×12×12 k-mesh): 28 to 46 s each on 4 vCPUs (Intel Xeon), summing to 1.7 min.", "r²SCAN single point, 2 runs (48 atoms): 70 s (6×6×6 k-mesh) and 1.8 min (25 k-points, spin-polarised) on 16 vCPUs (Intel Xeon).", "r²SCAN relaxation in a fixed cell, 3 runs (48 atoms, 25 k-points): from 49 s (5 steps) to 2.1 min (6 steps) on 16 vCPUs (Intel Xeon), summing to 3.9 min.", "Together these used 2.0 vCPU-hours.", "Its runs, timed or not, include those on the perfect crystal, but not any shared ones behind its elements' energies and its competing phases."]}}